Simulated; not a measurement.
{"subject": "A step of wet etching: the Si–N bond of Si(NH₂)₃–NHSiF₃, attacked in water by HF with H₃O⁺, with 3 further water molecules", "context": "The cluster is a free molecule that stands for one site of silicon nitride, with no lattice to hold it. The etchant is met in acidified HF. Clusters and etchants are crossed systematically, so this needn't be a workable etch, and one step's rate isn't a film's etch rate.", "cluster_smiles": "N[Si:1](N)(N)[NH:2][Si](F)(F)F", "etchant_smiles": "[FH:3].[OH3+]", "numbered_atoms": "1 is the centre, 2 leaves it, and 3 or an atom like it attacks. Protons on N, O, S and halogens are free to move, so the names are of the starting forms.", "total_charge": 1, "method": {"search": "A learned potential (OrbMol-v2), with a correction for the solvent that we fitted to DFT, searched at random for the complexes, intermediates and saddles, with protons passing directly or by way of the other molecules. It kept only paths on which the named etchant breaks the named bond, though a water may bind the centre too, and which leave the cluster's other bonds whole. So an attack by another of the molecules, on another bond or on a capping group may be faster. Most of that search ran on a quicker network that we taught to copy the potential, which then refined the lowest. All structures are closed shells, so no path by way of radicals, or of the solid's own electrons and holes, was searched.", "structures_and_vibrations": "B3LYP-D4 in PySCF, in a C-PCM continuum of water with SMD's radii (but at least 2 Å for metals), then converged the lowest candidates, followed each saddle downhill to both its ends by relaxations in short steps, and gave the vibrations, by differences of its forces. Its basis is def2-SVP on H to F, and def2-TZVP on heavier atoms without the main groups' f functions, with diffuse functions on N, chalcogens and halogens. Every structure, vibration and energy here is from DFT or beyond. ", "energies": "Final energies are single points by PySCF, in the def2-TZVPD basis with density fitting, in SMD's continuum of water at 25 °C, with SMD18's radii for Br and I and at least 2 Å for each metal. Elements past Kr have def2's scalar-relativistic core potentials, and there is no other relativity, no spin–orbit coupling and no counterpoise correction. The second continuum is C-PCM, with 1.2 times the van der Waals radii (1.32 Å for H, and at least 2.4 Å for metals) and no surface tensions. The values in a vacuum are on the same structures. There most ions with two or more negative charges don't bind their last electrons, which only the basis holds in. CCSD(T) is a composite estimate of its basis limit in a vacuum, with ωB97M-V's solvation energy added: Hartree–Fock in quadruple zeta, MP2's correlation extrapolated from triple and quadruple zeta (both by PySCF), and Psi4's DLPNO-CCSD(T) less its local MP2 in triple zeta, with its normal cut-offs, but for a tight one on pairs and looser ones on triples. The bases are jun-cc-pV(n+d)Z for H, B to F and Al to Cl, cc-pwCVnZ for the d block, and aug-cc-pwCVnZ less its highest diffuse shell for the heavier p block, with core potentials from Cu on. The d block's outer cores and the heavier p block's d shells are correlated, and other cores are frozen. On 14 small reactions of ours, the local approximation was 0.014 eV (0.6% of their mean size) from canonical CCSD(T) on average, and at most 0.04 eV (3%), and bound every complex a little too weakly.", "charges_and_bond_orders": "Charges, Wiberg's bond orders (both in intrinsic atomic orbitals) and frontier levels are ωB97M-V's in SMD. Atoms are numbered by their lines in that point's own structure, and angles are in degrees.", "free_energies": "A free energy adds to each method's energy the zero-point and thermal terms of a rigid rotor and harmonic oscillator, with Grimme's free-rotor entropy for soft modes, at 1 mol/L. Each state is the lowest arrangement that was found for it, with no symmetry number or entropy of conformers, so values are for one bond. Changes of conformer and of hydrogen bonds, the moves of protons away from an intermediate's centre or within the reactants' and products' complexes, and a metal's uptake of water are all taken to be fast.", "barriers_and_rates": "The barrier is the largest rise in free energy along the path, from the separate reactants, their complex, or any intermediate that is reached before that rise's top. B3LYP-D4, with estimated thermal terms, judges which minima off the path are so reached. But where such a minimum seemed deep enough to raise the barrier, and its way in lay within about 30 kJ/mol of that top, ωB97M-V at 25 °C settles it for all methods. Every method's barrier is along the path that is lowest by ωB97M-V, which needn't be its own lowest. Rates are Eyring's, with no tunnelling or recrossing. The continuum is that of pure water at 25 °C at every temperature, which is a rough stand-in for a hot or concentrated bath, and its own entropy is counted in the energy. Bringing molecules together costs a gas's entropy here, so a barrier from the separate reactants probably grows too fast with temperature, by roughly 15 kJ/mol in 100 K, and these rates give no reliable activation energy."}, "known_errors": "These calculations missed their check against measurements, in every method. On 31 measured rates of molecules in water, ωB97M-V's barriers are 13 kJ/mol (17%) off on average, which is over a hundredfold in rate. It orders 49 of 53 clearly different pairs of molecules' rates rightly, but its differences are about as far off as the measured ones are large. Against 19 etch rates of Si, Ge and their compounds, each taken as one site's barrier, it's 27 kJ/mol (30%) off, and orders only 16 of 21 clear pairs rightly, so it doesn't predict selectivities. Its 22 activation energies are 30 kJ/mol (51%) too low on average. No molecule tested an oxidation, fluoride's attack on Si, or any bond of Si or Ge but Si–O, and nothing tested HfO₂, ZrO₂, a low-k film or any III–V compound but AlN. For Si–N bonds, ωB97M-V's barriers are 38 kJ/mol (40%) too low on average against six etch rates of silicon nitride, and they wrongly make it faster than silica in dilute HF. In our own tests, three new searches in place of the one, with an earlier and less thorough way of following them up, moved 102 barriers by 4 kJ/mol (6%) on average, 13 of them by over 10, and by at most 26. Converging and vibrating the structures again in a triple-zeta basis on every atom moved 21 smaller cases' barriers by 1.2 kJ/mol (1.4%) on average, and by at most 4. The forces leave out the grid's response. Adding it, on a finer grid, moved 34 structures' free energies by 0.3 kJ/mol on average (0.4% of a typical barrier), and by at most 3.", "separate_reactants": {"about": "The zero of every level is the cluster alone at 1 mol/L, and the etchant together with its waters at 1 mol/L, each in the continuum. That leaves out the coming together of HF and H₃O⁺ from a dilute bath, whose free energy is +21 kJ/mol by ωB97M-V at 1 mol/L, from three waters round each.", "cluster": {"centre": "Si2", "centre's_charge": 1.75, "centre's_neighbours": [{"atoms": "Si2–N5", "group": "NH(Si), which leaves", "length_ang": 1.757, "bond_order": 0.67, "charge": -1.23, "hydrogen_bonds_accepted": 0}, {"atoms": "Si2–N1", "group": "NH₂", "length_ang": 1.707, "bond_order": 0.84, "charge": -1.05, "hydrogen_bonds_accepted": 0, "angle_from_the_leaving_atom": 119}, {"atoms": "Si2–N3", "group": "NH₂", "length_ang": 1.72, "bond_order": 0.79, "charge": -1.05, "hydrogen_bonds_accepted": 0, "angle_from_the_leaving_atom": 101}, {"atoms": "Si2–N4", "group": "NH₂", "length_ang": 1.71, "bond_order": 0.83, "charge": -1.05, "hydrogen_bonds_accepted": 0, "angle_from_the_leaving_atom": 103}], "highest_filled_eV": -9.478, "lowest_empty_eV": 0.656}, "etchant_with_its_waters": {"molecules": "HF + H₃O⁺ + 3 H₂O", "highest_filled_eV": -12.274, "imaginary_modes_counted_as_real_per_cm": ["30i"]}}, "mechanism": "associative: the centre takes a new group, and the bond breaks afterwards", "lowest_path_found": [{"point": "the reactants' complex", "molecules": "Si₂H₈N₄F₃⁺ + HF + 4 H₂O", "free_energy_at_25_C_kJ_per_mol": {"ωB97M-V": -30.7, "PBE0-D3(BJ)": -33.6, "r²SCAN-D4": -29.2, "LC-ωPBE-D3(BJ)": -33.6, "ωB97M-V in C-PCM": -37.5}, "energy_without_thermal_terms_by_ωB97M-V_kJ_per_mol": -88.0, "centre": "Si2", "centre's_charge": 1.8, "centre's_neighbours": [{"atoms": "Si2–N5", "group": "NH(Si), which leaves", "length_ang": 1.724, "bond_order": 0.73, "charge": -1.23, "hydrogen_bonds_accepted": 0}, {"atoms": "Si2–N1", "group": "NH₂", "length_ang": 1.681, "bond_order": 0.9, "charge": -1.04, "hydrogen_bonds_accepted": 0, "angle_from_the_leaving_atom": 109}, {"atoms": "Si2–N3", "group": "NH₂", "length_ang": 1.683, "bond_order": 0.89, "charge": -1.04, "hydrogen_bonds_accepted": 0, "angle_from_the_leaving_atom": 115}, {"atoms": "Si2–N4", "group": "NH₃", "length_ang": 1.836, "bond_order": 0.55, "charge": -0.81, "hydrogen_bonds_accepted": 0, "angle_from_the_leaving_atom": 104}]}, {"point": "held point 1", "what": "No clearly lower saddle was found for this part, in which Si2–F10 forms, while H28 moves from O14 to O11 and H31 moves from F10 to O14. So B3LYP-D4 held that bond at a series of lengths, and relaxed each structure from its neighbour, starting from an arrangement that the learned potential had searched for. This is that scan's highest point.", "scan's_lengths_ang": [1.76, 1.79, 1.94, 2.1, 2.28, 2.44], "scan's_B3LYP-D4_energies_above_a_minimum_with_the_bond_whole_kJ_per_mol": [0.3, 0.8, 22.7, 33.1, 38.9, 37.6], "free_energy_at_25_C_kJ_per_mol": {"ωB97M-V": -16.0, "PBE0-D3(BJ)": -14.9, "r²SCAN-D4": -17.9, "LC-ωPBE-D3(BJ)": -16.7, "ωB97M-V in C-PCM": -16.7}, "energy_without_thermal_terms_by_ωB97M-V_kJ_per_mol": -88.0, "centre": "Si2", "centre's_charge": 1.76, "centre's_neighbours": [{"atoms": "Si2–N5", "group": "NH(Si), which leaves", "length_ang": 1.733, "bond_order": 0.7, "charge": -1.22, "hydrogen_bonds_accepted": 0}, {"atoms": "Si2–N1", "group": "NH₂", "length_ang": 1.721, "bond_order": 0.81, "charge": -1.0, "hydrogen_bonds_accepted": 1, "angle_from_the_leaving_atom": 113}, {"atoms": "Si2–N3", "group": "NH₃", "length_ang": 1.878, "bond_order": 0.53, "charge": -0.78, "hydrogen_bonds_accepted": 0, "angle_from_the_leaving_atom": 99}, {"atoms": "Si2–N4", "group": "NH₂", "length_ang": 1.693, "bond_order": 0.88, "charge": -1.03, "hydrogen_bonds_accepted": 0, "angle_from_the_leaving_atom": 112}, {"atoms": "Si2–F10", "group": "F", "length_ang": 2.277, "bond_order": 0.18, "charge": -0.59, "hydrogen_bonds_accepted": 1, "angle_from_the_leaving_atom": 86}]}, {"point": "intermediate 1", "what": "an adduct", "molecules": "Si₂H₈N₄F₄ + H₃O⁺ + 3 H₂O", "free_energy_at_25_C_kJ_per_mol": {"ωB97M-V": -63.0, "PBE0-D3(BJ)": -62.5, "r²SCAN-D4": -69.0, "LC-ωPBE-D3(BJ)": -63.2, "ωB97M-V in C-PCM": -62.2}, "energy_without_thermal_terms_by_ωB97M-V_kJ_per_mol": -137.8, "centre": "Si2", "centre's_charge": 1.77, "centre's_neighbours": [{"atoms": "Si2–N5", "group": "NH(Si), which leaves", "length_ang": 1.763, "bond_order": 0.68, "charge": -1.21, "hydrogen_bonds_accepted": 0}, {"atoms": "Si2–N1", "group": "NH₂", "length_ang": 1.71, "bond_order": 0.83, "charge": -1.04, "hydrogen_bonds_accepted": 0, "angle_from_the_leaving_atom": 122}, {"atoms": "Si2–N3", "group": "NH₃", "length_ang": 1.958, "bond_order": 0.46, "charge": -0.78, "hydrogen_bonds_accepted": 0, "angle_from_the_leaving_atom": 91}, {"atoms": "Si2–N4", "group": "NH₂", "length_ang": 1.763, "bond_order": 0.71, "charge": -0.99, "hydrogen_bonds_accepted": 1, "angle_from_the_leaving_atom": 118}, {"atoms": "Si2–F10", "group": "F", "length_ang": 1.764, "bond_order": 0.42, "charge": -0.6, "hydrogen_bonds_accepted": 1, "angle_from_the_leaving_atom": 87}]}, {"point": "saddle 1", "what": "Between the two ends of its descents, H27 moves from O12 to N4 and H31 moves from O14 to O12.", "unstable_mode_per_cm": "471i", "that_mode_mostly_changes": ["O12–H31", "O14–H31"], "free_energy_at_25_C_kJ_per_mol": {"ωB97M-V": -67.5, "PBE0-D3(BJ)": -68.9, "r²SCAN-D4": -76.1, "LC-ωPBE-D3(BJ)": -69.2, "ωB97M-V in C-PCM": -67.7}, "energy_without_thermal_terms_by_ωB97M-V_kJ_per_mol": -136.2, "note": "By ωB97M-V, with the thermal terms, it lies under a neighbouring minimum, and so is no barrier from that side.", "centre": "Si2", "centre's_charge": 1.77, "centre's_neighbours": [{"atoms": "Si2–N5", "group": "NH(Si), which leaves", "length_ang": 1.762, "bond_order": 0.69, "charge": -1.21, "hydrogen_bonds_accepted": 0}, {"atoms": "Si2–N1", "group": "NH₂", "length_ang": 1.709, "bond_order": 0.84, "charge": -1.04, "hydrogen_bonds_accepted": 0, "angle_from_the_leaving_atom": 123}, {"atoms": "Si2–N3", "group": "NH₃", "length_ang": 1.958, "bond_order": 0.46, "charge": -0.78, "hydrogen_bonds_accepted": 0, "angle_from_the_leaving_atom": 91}, {"atoms": "Si2–N4", "group": "NH₂", "length_ang": 1.771, "bond_order": 0.69, "charge": -0.97, "hydrogen_bonds_accepted": 1, "angle_from_the_leaving_atom": 117}, {"atoms": "Si2–F10", "group": "F", "length_ang": 1.759, "bond_order": 0.43, "charge": -0.6, "hydrogen_bonds_accepted": 1, "angle_from_the_leaving_atom": 88}], "other_changing_bonds": [{"atoms": "N4–H27", "length_ang": 1.556, "bond_order": 0.23}, {"atoms": "O12–H27", "length_ang": 1.06, "bond_order": 0.61}, {"atoms": "O12–H31", "length_ang": 1.261, "bond_order": 0.37}, {"atoms": "O14–H31", "length_ang": 1.161, "bond_order": 0.47}]}, {"point": "intermediate 2", "what": "an adduct", "molecules": "Si₂H₉N₄F₄⁺ + 4 H₂O", "free_energy_at_25_C_kJ_per_mol": {"ωB97M-V": -110.2, "PBE0-D3(BJ)": -105.7, "r²SCAN-D4": -107.2, "LC-ωPBE-D3(BJ)": -108.0, "ωB97M-V in C-PCM": -119.4}, "energy_without_thermal_terms_by_ωB97M-V_kJ_per_mol": -195.2, "centre": "Si2", "centre's_charge": 1.8, "centre's_neighbours": [{"atoms": "Si2–N5", "group": "NH(Si), which leaves", "length_ang": 1.74, "bond_order": 0.74, "charge": -1.2, "hydrogen_bonds_accepted": 0}, {"atoms": "Si2–N1", "group": "NH₃", "length_ang": 1.945, "bond_order": 0.47, "charge": -0.78, "hydrogen_bonds_accepted": 0, "angle_from_the_leaving_atom": 91}, {"atoms": "Si2–N3", "group": "NH₃", "length_ang": 1.863, "bond_order": 0.54, "charge": -0.79, "hydrogen_bonds_accepted": 0, "angle_from_the_leaving_atom": 113}, {"atoms": "Si2–N4", "group": "NH₂", "length_ang": 1.717, "bond_order": 0.83, "charge": -1.01, "hydrogen_bonds_accepted": 1, "angle_from_the_leaving_atom": 131}, {"atoms": "Si2–F10", "group": "F", "length_ang": 1.709, "bond_order": 0.48, "charge": -0.63, "hydrogen_bonds_accepted": 0, "angle_from_the_leaving_atom": 89}]}, {"point": "saddle 2", "what": "Between the two ends of its descents, Si2–O12 forms.", "unstable_mode_per_cm": "64i", "that_mode_mostly_changes": ["Si2–O12"], "free_energy_at_25_C_kJ_per_mol": {"ωB97M-V": -86.2, "PBE0-D3(BJ)": -76.6, "r²SCAN-D4": -81.0, "LC-ωPBE-D3(BJ)": -83.1, "ωB97M-V in C-PCM": -92.4}, "energy_without_thermal_terms_by_ωB97M-V_kJ_per_mol": -162.3, "centre": "Si2", "centre's_charge": 1.79, "centre's_neighbours": [{"atoms": "Si2–N5", "group": "NH(Si), which leaves", "length_ang": 1.756, "bond_order": 0.67, "charge": -1.23, "hydrogen_bonds_accepted": 0}, {"atoms": "Si2–N1", "group": "NH₂", "length_ang": 1.743, "bond_order": 0.79, "charge": -0.99, "hydrogen_bonds_accepted": 1, "angle_from_the_leaving_atom": 108}, {"atoms": "Si2–N3", "group": "NH₃", "length_ang": 1.937, "bond_order": 0.48, "charge": -0.76, "hydrogen_bonds_accepted": 0, "angle_from_the_leaving_atom": 97}, {"atoms": "Si2–N4", "group": "NH₃", "length_ang": 1.918, "bond_order": 0.5, "charge": -0.76, "hydrogen_bonds_accepted": 0, "angle_from_the_leaving_atom": 97}, {"atoms": "Si2–F10", "group": "F", "length_ang": 1.665, "bond_order": 0.55, "charge": -0.6, "hydrogen_bonds_accepted": 0, "angle_from_the_leaving_atom": 99}, {"atoms": "Si2–O12", "group": "OH₂", "length_ang": 2.748, "bond_order": 0.09, "charge": -0.79, "hydrogen_bonds_accepted": 0, "angle_from_the_leaving_atom": 171}]}, {"point": "intermediate 3", "what": "an adduct", "molecules": "Si₂H₁₁N₄OF₄⁺ + 3 H₂O", "free_energy_at_25_C_kJ_per_mol": {"ωB97M-V": -98.2, "PBE0-D3(BJ)": -92.1, "r²SCAN-D4": -99.4, "LC-ωPBE-D3(BJ)": -99.6, "ωB97M-V in C-PCM": -100.0}, "energy_without_thermal_terms_by_ωB97M-V_kJ_per_mol": -188.5, "centre": "Si2", "centre's_charge": 1.77, "centre's_neighbours": [{"atoms": "Si2–N5", "group": "NH(Si), which leaves", "length_ang": 1.799, "bond_order": 0.62, "charge": -1.22, "hydrogen_bonds_accepted": 0}, {"atoms": "Si2–N1", "group": "NH₂", "length_ang": 1.789, "bond_order": 0.68, "charge": -1.0, "hydrogen_bonds_accepted": 1, "angle_from_the_leaving_atom": 96}, {"atoms": "Si2–N3", "group": "NH₃", "length_ang": 1.954, "bond_order": 0.46, "charge": -0.74, "hydrogen_bonds_accepted": 0, "angle_from_the_leaving_atom": 94}, {"atoms": "Si2–N4", "group": "NH₃", "length_ang": 1.964, "bond_order": 0.45, "charge": -0.75, "hydrogen_bonds_accepted": 0, "angle_from_the_leaving_atom": 93}, {"atoms": "Si2–F10", "group": "F", "length_ang": 1.714, "bond_order": 0.48, "charge": -0.63, "hydrogen_bonds_accepted": 0, "angle_from_the_leaving_atom": 90}, {"atoms": "Si2–O12", "group": "OH₂", "length_ang": 1.901, "bond_order": 0.41, "charge": -0.7, "hydrogen_bonds_accepted": 0, "angle_from_the_leaving_atom": 174}]}, {"point": "saddle 3", "what": "Between the two ends of its descents, H15 moves from O13 to N1, H22 moves from O11 to O14, H26 moves from O12 to O11 and H29 moves from O14 to O13.", "unstable_mode_per_cm": "571i", "that_mode_mostly_changes": ["O11–H22", "O14–H22"], "free_energy_at_25_C_kJ_per_mol": {"ωB97M-V": -87.4, "PBE0-D3(BJ)": -88.6, "r²SCAN-D4": -99.9, "LC-ωPBE-D3(BJ)": -93.1, "ωB97M-V in C-PCM": -86.2}, "energy_without_thermal_terms_by_ωB97M-V_kJ_per_mol": -170.6, "centre": "Si2", "centre's_charge": 1.77, "centre's_neighbours": [{"atoms": "Si2–N5", "group": "NH(Si), which leaves", "length_ang": 1.826, "bond_order": 0.59, "charge": -1.21, "hydrogen_bonds_accepted": 0}, {"atoms": "Si2–N1", "group": "NH₂", "length_ang": 1.808, "bond_order": 0.65, "charge": -0.98, "hydrogen_bonds_accepted": 1, "angle_from_the_leaving_atom": 94}, {"atoms": "Si2–N3", "group": "NH₃", "length_ang": 1.976, "bond_order": 0.43, "charge": -0.74, "hydrogen_bonds_accepted": 0, "angle_from_the_leaving_atom": 91}, {"atoms": "Si2–N4", "group": "NH₃", "length_ang": 1.983, "bond_order": 0.43, "charge": -0.75, "hydrogen_bonds_accepted": 0, "angle_from_the_leaving_atom": 91}, {"atoms": "Si2–F10", "group": "F", "length_ang": 1.743, "bond_order": 0.46, "charge": -0.63, "hydrogen_bonds_accepted": 0, "angle_from_the_leaving_atom": 86}, {"atoms": "Si2–O12", "group": "OH", "length_ang": 1.768, "bond_order": 0.56, "charge": -0.87, "hydrogen_bonds_accepted": 1, "angle_from_the_leaving_atom": 175}], "other_changing_bonds": [{"atoms": "O11–H22", "length_ang": 1.227, "bond_order": 0.4}, {"atoms": "O11–H26", "length_ang": 1.031, "bond_order": 0.65}, {"atoms": "O12–H26", "length_ang": 1.519, "bond_order": 0.19}, {"atoms": "O13–H15", "length_ang": 1.034, "bond_order": 0.66}, {"atoms": "O13–H29", "length_ang": 1.517, "bond_order": 0.2}, {"atoms": "O14–H22", "length_ang": 1.189, "bond_order": 0.44}, {"atoms": "O14–H29", "length_ang": 1.034, "bond_order": 0.64}]}, {"point": "intermediate 4", "what": "an adduct", "molecules": "Si₂H₁₁N₄OF₄⁺ + 3 H₂O", "free_energy_at_25_C_kJ_per_mol": {"ωB97M-V": -167.7, "PBE0-D3(BJ)": -156.9, "r²SCAN-D4": -164.6, "LC-ωPBE-D3(BJ)": -167.2, "ωB97M-V in C-PCM": -174.7}, "energy_without_thermal_terms_by_ωB97M-V_kJ_per_mol": -265.4, "centre": "Si2", "centre's_charge": 1.79, "centre's_neighbours": [{"atoms": "Si2–N5", "group": "NH(Si), which leaves", "length_ang": 1.8, "bond_order": 0.62, "charge": -1.22, "hydrogen_bonds_accepted": 0}, {"atoms": "Si2–N1", "group": "NH₃", "length_ang": 1.959, "bond_order": 0.46, "charge": -0.76, "hydrogen_bonds_accepted": 0, "angle_from_the_leaving_atom": 94}, {"atoms": "Si2–N3", "group": "NH₃", "length_ang": 1.956, "bond_order": 0.46, "charge": -0.75, "hydrogen_bonds_accepted": 0, "angle_from_the_leaving_atom": 93}, {"atoms": "Si2–N4", "group": "NH₃", "length_ang": 1.977, "bond_order": 0.46, "charge": -0.75, "hydrogen_bonds_accepted": 0, "angle_from_the_leaving_atom": 178}, {"atoms": "Si2–F10", "group": "F", "length_ang": 1.693, "bond_order": 0.51, "charge": -0.64, "hydrogen_bonds_accepted": 0, "angle_from_the_leaving_atom": 92}, {"atoms": "Si2–O12", "group": "OH", "length_ang": 1.727, "bond_order": 0.59, "charge": -0.89, "hydrogen_bonds_accepted": 1, "angle_from_the_leaving_atom": 90}], "imaginary_modes_counted_as_real_per_cm": ["49i"]}, {"point": "saddle 4", "what": "Between the two ends of its descents, H17 moves from N3 to O13 and H26 moves from O13 to N5.", "unstable_mode_per_cm": "963i", "that_mode_mostly_changes": ["O13–H17", "N3–H17"], "free_energy_at_25_C_kJ_per_mol": {"ωB97M-V": -75.2, "PBE0-D3(BJ)": -77.3, "r²SCAN-D4": -89.1, "LC-ωPBE-D3(BJ)": -81.1, "ωB97M-V in C-PCM": -80.9}, "energy_without_thermal_terms_by_ωB97M-V_kJ_per_mol": -162.7, "centre": "Si2", "centre's_charge": 1.79, "centre's_neighbours": [{"atoms": "Si2–N5", "group": "NH₂(Si), which leaves", "length_ang": 2.046, "bond_order": 0.4, "charge": -1.01, "hydrogen_bonds_accepted": 0}, {"atoms": "Si2–N1", "group": "NH₃", "length_ang": 1.934, "bond_order": 0.48, "charge": -0.77, "hydrogen_bonds_accepted": 0, "angle_from_the_leaving_atom": 87}, {"atoms": "Si2–N3", "group": "NH₃", "length_ang": 1.845, "bond_order": 0.59, "charge": -0.88, "hydrogen_bonds_accepted": 0, "angle_from_the_leaving_atom": 87}, {"atoms": "Si2–N4", "group": "NH₃", "length_ang": 1.951, "bond_order": 0.47, "charge": -0.76, "hydrogen_bonds_accepted": 0, "angle_from_the_leaving_atom": 88}, {"atoms": "Si2–F10", "group": "F", "length_ang": 1.703, "bond_order": 0.5, "charge": -0.61, "hydrogen_bonds_accepted": 0, "angle_from_the_leaving_atom": 84}, {"atoms": "Si2–O12", "group": "OH", "length_ang": 1.698, "bond_order": 0.66, "charge": -0.94, "hydrogen_bonds_accepted": 0, "angle_from_the_leaving_atom": 179}], "other_changing_bonds": [{"atoms": "N3–H17", "length_ang": 1.251, "bond_order": 0.48}, {"atoms": "O13–H17", "length_ang": 1.264, "bond_order": 0.39}]}, {"point": "intermediate 5", "what": "an adduct", "molecules": "Si₂H₁₁N₄OF₄⁺ + 3 H₂O", "free_energy_at_25_C_kJ_per_mol": {"ωB97M-V": -96.5, "PBE0-D3(BJ)": -87.9, "r²SCAN-D4": -96.2, "LC-ωPBE-D3(BJ)": -96.1, "ωB97M-V in C-PCM": -96.0}, "energy_without_thermal_terms_by_ωB97M-V_kJ_per_mol": -186.8, "centre": "Si2", "centre's_charge": 1.78, "centre's_neighbours": [{"atoms": "Si2–N5", "group": "NH₂(Si), which leaves", "length_ang": 2.045, "bond_order": 0.4, "charge": -1.0, "hydrogen_bonds_accepted": 0}, {"atoms": "Si2–N1", "group": "NH₃", "length_ang": 1.96, "bond_order": 0.46, "charge": -0.76, "hydrogen_bonds_accepted": 0, "angle_from_the_leaving_atom": 88}, {"atoms": "Si2–N3", "group": "NH₂", "length_ang": 1.787, "bond_order": 0.68, "charge": -1.0, "hydrogen_bonds_accepted": 1, "angle_from_the_leaving_atom": 88}, {"atoms": "Si2–N4", "group": "NH₃", "length_ang": 1.959, "bond_order": 0.46, "charge": -0.75, "hydrogen_bonds_accepted": 0, "angle_from_the_leaving_atom": 88}, {"atoms": "Si2–F10", "group": "F", "length_ang": 1.728, "bond_order": 0.47, "charge": -0.62, "hydrogen_bonds_accepted": 0, "angle_from_the_leaving_atom": 83}, {"atoms": "Si2–O12", "group": "OH", "length_ang": 1.704, "bond_order": 0.65, "charge": -0.94, "hydrogen_bonds_accepted": 0, "angle_from_the_leaving_atom": 177}]}, {"point": "saddle 5", "what": "Between the two ends of its descents, Si2–N5 breaks.", "unstable_mode_per_cm": "83i", "that_mode_mostly_changes": ["Si2–N5"], "free_energy_at_25_C_kJ_per_mol": {"ωB97M-V": -94.1, "PBE0-D3(BJ)": -81.9, "r²SCAN-D4": -90.8, "LC-ωPBE-D3(BJ)": -88.5, "ωB97M-V in C-PCM": -98.3}, "energy_without_thermal_terms_by_ωB97M-V_kJ_per_mol": -180.0, "centre": "Si2", "centre's_charge": 1.81, "centre's_neighbours": [{"atoms": "Si2–N5", "group": "NH₂(Si), which leaves", "length_ang": 2.499, "bond_order": 0.18, "charge": -1.03, "hydrogen_bonds_accepted": 0}, {"atoms": "Si2–N1", "group": "NH₃", "length_ang": 1.925, "bond_order": 0.49, "charge": -0.76, "hydrogen_bonds_accepted": 0, "angle_from_the_leaving_atom": 82}, {"atoms": "Si2–N3", "group": "NH₂", "length_ang": 1.769, "bond_order": 0.72, "charge": -1.01, "hydrogen_bonds_accepted": 1, "angle_from_the_leaving_atom": 85}, {"atoms": "Si2–N4", "group": "NH₃", "length_ang": 1.927, "bond_order": 0.49, "charge": -0.76, "hydrogen_bonds_accepted": 0, "angle_from_the_leaving_atom": 83}, {"atoms": "Si2–F10", "group": "F", "length_ang": 1.687, "bond_order": 0.52, "charge": -0.61, "hydrogen_bonds_accepted": 0, "angle_from_the_leaving_atom": 77}, {"atoms": "Si2–O12", "group": "OH", "length_ang": 1.681, "bond_order": 0.69, "charge": -0.93, "hydrogen_bonds_accepted": 0, "angle_from_the_leaving_atom": 173}]}, {"point": "the products' complex", "molecules": "SiH₁₁N₃O₂F⁺ + SiH₂NF₃ + 2 H₂O", "free_energy_at_25_C_kJ_per_mol": {"ωB97M-V": -188.9, "PBE0-D3(BJ)": -174.3, "r²SCAN-D4": -187.9, "LC-ωPBE-D3(BJ)": -186.4, "ωB97M-V in C-PCM": -192.0}, "energy_without_thermal_terms_by_ωB97M-V_kJ_per_mol": -280.4, "centre": "Si2", "centre's_charge": 1.83, "centre's_neighbours": [{"atoms": "Si2–N5", "group": "NH₂(Si), which leaves", "length_ang": 4.922, "bond_order": 0, "charge": -1.08, "hydrogen_bonds_accepted": 0}, {"atoms": "Si2–N1", "group": "NH₃", "length_ang": 1.943, "bond_order": 0.46, "charge": -0.76, "hydrogen_bonds_accepted": 0}, {"atoms": "Si2–N3", "group": "NH₃", "length_ang": 1.966, "bond_order": 0.45, "charge": -0.75, "hydrogen_bonds_accepted": 0}, {"atoms": "Si2–N4", "group": "NH₃", "length_ang": 1.96, "bond_order": 0.45, "charge": -0.75, "hydrogen_bonds_accepted": 0}, {"atoms": "Si2–F10", "group": "F", "length_ang": 1.703, "bond_order": 0.5, "charge": -0.65, "hydrogen_bonds_accepted": 0}, {"atoms": "Si2–O12", "group": "OH", "length_ang": 1.713, "bond_order": 0.64, "charge": -0.95, "hydrogen_bonds_accepted": 0}, {"atoms": "Si2–O13", "group": "OH", "length_ang": 1.728, "bond_order": 0.58, "charge": -0.89, "hydrogen_bonds_accepted": 1}]}], "another_path": {"mechanism": "associative: the centre takes a new group, and the bond breaks afterwards", "points": ["the reactants' complex", "held point 1", "intermediate 1", "saddle 1", "intermediate 2", "saddle 2", "intermediate 3", "saddle 3", "intermediate 4", {"point": "saddle 6", "what": "Between the two ends of its descents, H23 moves from O13 to O11 and H25 moves from O11 to N5.", "unstable_mode_per_cm": "913i", "that_mode_mostly_changes": ["O13–H23", "O11–H23"], "free_energy_at_25_C_kJ_per_mol": {"ωB97M-V": -73.2, "PBE0-D3(BJ)": -75.7, "r²SCAN-D4": -90.3, "LC-ωPBE-D3(BJ)": -80.0, "ωB97M-V in C-PCM": -76.9}, "energy_without_thermal_terms_by_ωB97M-V_kJ_per_mol": -165.8, "note": "By ωB97M-V, with the thermal terms, it lies under a neighbouring minimum, and so is no barrier from that side.", "centre": "Si2", "centre's_charge": 1.79, "centre's_neighbours": [{"atoms": "Si2–N5", "group": "NH₂(Si), which leaves", "length_ang": 1.986, "bond_order": 0.45, "charge": -1.02, "hydrogen_bonds_accepted": 0}, {"atoms": "Si2–N1", "group": "NH₃", "length_ang": 1.933, "bond_order": 0.49, "charge": -0.77, "hydrogen_bonds_accepted": 0, "angle_from_the_leaving_atom": 86}, {"atoms": "Si2–N3", "group": "NH₃", "length_ang": 1.913, "bond_order": 0.51, "charge": -0.78, "hydrogen_bonds_accepted": 0, "angle_from_the_leaving_atom": 91}, {"atoms": "Si2–N4", "group": "NH₃", "length_ang": 1.938, "bond_order": 0.48, "charge": -0.76, "hydrogen_bonds_accepted": 0, "angle_from_the_leaving_atom": 87}, {"atoms": "Si2–F10", "group": "F", "length_ang": 1.695, "bond_order": 0.5, "charge": -0.61, "hydrogen_bonds_accepted": 0, "angle_from_the_leaving_atom": 86}, {"atoms": "Si2–O12", "group": "OH", "length_ang": 1.694, "bond_order": 0.66, "charge": -0.94, "hydrogen_bonds_accepted": 0, "angle_from_the_leaving_atom": 180}], "other_changing_bonds": [{"atoms": "N5–H25", "length_ang": 1.092, "bond_order": 0.67}, {"atoms": "O11–H23", "length_ang": 1.186, "bond_order": 0.46}, {"atoms": "O11–H25", "length_ang": 1.576, "bond_order": 0.17}, {"atoms": "O13–H23", "length_ang": 1.245, "bond_order": 0.41}]}, {"point": "intermediate 6", "what": "an adduct", "molecules": "Si₂H₁₂N₄OF₄²⁺ + OH⁻ + 2 H₂O", "free_energy_at_25_C_kJ_per_mol": {"ωB97M-V": -70.6, "PBE0-D3(BJ)": -70.9, "r²SCAN-D4": -83.5, "LC-ωPBE-D3(BJ)": -75.7, "ωB97M-V in C-PCM": -73.8}, "energy_without_thermal_terms_by_ωB97M-V_kJ_per_mol": -172.1, "centre": "Si2", "centre's_charge": 1.79, "centre's_neighbours": [{"atoms": "Si2–N5", "group": "NH₂(Si), which leaves", "length_ang": 2.008, "bond_order": 0.43, "charge": -1.01, "hydrogen_bonds_accepted": 0}, {"atoms": "Si2–N1", "group": "NH₃", "length_ang": 1.936, "bond_order": 0.48, "charge": -0.77, "hydrogen_bonds_accepted": 0, "angle_from_the_leaving_atom": 86}, {"atoms": "Si2–N3", "group": "NH₃", "length_ang": 1.898, "bond_order": 0.53, "charge": -0.79, "hydrogen_bonds_accepted": 0, "angle_from_the_leaving_atom": 91}, {"atoms": "Si2–N4", "group": "NH₃", "length_ang": 1.935, "bond_order": 0.49, "charge": -0.77, "hydrogen_bonds_accepted": 0, "angle_from_the_leaving_atom": 86}, {"atoms": "Si2–F10", "group": "F", "length_ang": 1.697, "bond_order": 0.5, "charge": -0.61, "hydrogen_bonds_accepted": 0, "angle_from_the_leaving_atom": 85}, {"atoms": "Si2–O12", "group": "OH", "length_ang": 1.692, "bond_order": 0.67, "charge": -0.94, "hydrogen_bonds_accepted": 0, "angle_from_the_leaving_atom": 180}]}, {"point": "saddle 7", "what": "Between the two ends of its descents, H17 moves from N3 to O13.", "unstable_mode_per_cm": "926i", "that_mode_mostly_changes": ["O13–H17", "N3–H17"], "free_energy_at_25_C_kJ_per_mol": {"ωB97M-V": -74.6, "PBE0-D3(BJ)": -75.2, "r²SCAN-D4": -88.7, "LC-ωPBE-D3(BJ)": -78.9, "ωB97M-V in C-PCM": -79.1}, "energy_without_thermal_terms_by_ωB97M-V_kJ_per_mol": -167.0, "note": "By ωB97M-V, with the thermal terms, it lies under a neighbouring minimum, and so is no barrier from that side.", "centre": "Si2", "centre's_charge": 1.78, "centre's_neighbours": [{"atoms": "Si2–N5", "group": "NH₂(Si), which leaves", "length_ang": 2.039, "bond_order": 0.41, "charge": -1.0, "hydrogen_bonds_accepted": 0}, {"atoms": "Si2–N1", "group": "NH₃", "length_ang": 1.94, "bond_order": 0.48, "charge": -0.76, "hydrogen_bonds_accepted": 0, "angle_from_the_leaving_atom": 86}, {"atoms": "Si2–N3", "group": "NH₃", "length_ang": 1.851, "bond_order": 0.59, "charge": -0.87, "hydrogen_bonds_accepted": 0, "angle_from_the_leaving_atom": 91}, {"atoms": "Si2–N4", "group": "NH₃", "length_ang": 1.94, "bond_order": 0.48, "charge": -0.76, "hydrogen_bonds_accepted": 0, "angle_from_the_leaving_atom": 86}, {"atoms": "Si2–F10", "group": "F", "length_ang": 1.71, "bond_order": 0.49, "charge": -0.61, "hydrogen_bonds_accepted": 0, "angle_from_the_leaving_atom": 83}, {"atoms": "Si2–O12", "group": "OH", "length_ang": 1.698, "bond_order": 0.66, "charge": -0.94, "hydrogen_bonds_accepted": 0, "angle_from_the_leaving_atom": 176}], "other_changing_bonds": [{"atoms": "N3–H17", "length_ang": 1.245, "bond_order": 0.49}, {"atoms": "O13–H17", "length_ang": 1.278, "bond_order": 0.38}]}, "intermediate 5", "saddle 5", "the products' complex"]}, "net_reaction": {"about": "That bond's reaction with the neutral reagent, between separate molecules in the continuum with no explicit water, each at 1 mol/L but for water, which is pure. Against eight measured equilibria, ωB97M-V's net reactions are 28 kJ/mol (109%) too favourable for the four in which HF replaces a borate's OH, and 6 (47%) off on average for the rest. Against the NBS tables (Wagman et al., J. Phys. Chem. Ref. Data 11, Suppl. 2, 1982), ωB97M-V in SMD hydrates a lone HF 14 kJ/mol (43%) too weakly, and a water 4 kJ/mol (16%) too strongly, which by itself makes the side with HF too high.", "smiles": "F + N[Si](N)(N)N[Si](F)(F)F >> N[Si](F)(F)F + N[Si](N)(N)F", "free_energy_at_25_C_kJ_per_mol": {"ωB97M-V": -84.9, "PBE0-D3(BJ)": -80.5, "r²SCAN-D4": -87.7, "LC-ωPBE-D3(BJ)": -81.5, "CCSD(T)": -83.6, "ωB97M-V in C-PCM": -85.7}, "energy_without_thermal_terms_by_ωB97M-V_kJ_per_mol": -67.7}, "other_saddles_or_held_points": {"about": "These are the structures' own B3LYP-D4 energies, with no thermal terms, above the reactants' complex. None is on the paths above.", "list": [{"between": ["the products' complex", "an adduct"], "is_a_saddle": true, "energy_kJ_per_mol": -46.5, "changing_bonds_ang": ["Si–N 2.42"]}, {"between": ["an adduct", "an adduct"], "is_a_saddle": true, "energy_kJ_per_mol": -38.8, "changing_bonds_ang": ["N–H 1.31", "F–H 1.13"]}, {"between": ["intermediate 4", "an adduct"], "is_a_saddle": true, "energy_kJ_per_mol": -37.1, "changing_bonds_ang": ["O–H 1.17", "O–H 1.26", "O–H 1.55", "O–H 1.03"]}, {"between": ["intermediate 4", "an adduct"], "is_a_saddle": true, "energy_kJ_per_mol": -31.4, "changing_bonds_ang": ["Si–F 2.64"]}, {"between": ["the products' complex", "intermediate 6"], "is_a_saddle": true, "energy_kJ_per_mol": -27.5, "changing_bonds_ang": ["Si–N 2.87"]}, {"between": ["the products' complex", "intermediate 4"], "is_a_saddle": true, "energy_kJ_per_mol": -24.8, "changing_bonds_ang": ["Si–N 2.83", "N–H 1.13", "O–H 1.45"]}, {"between": ["an adduct", "an adduct"], "is_a_saddle": true, "energy_kJ_per_mol": -21.8, "changing_bonds_ang": ["F–H 1.43", "O–H 1.30", "O–H 1.04", "O–H 1.13"]}, {"between": ["the reactants' complex", "intermediate 2"], "is_a_saddle": false, "energy_kJ_per_mol": 12.3, "changing_bonds_ang": ["Si–F 2.68"]}, {"between": ["the reactants' complex", "a side reaction's product"], "is_a_saddle": true, "energy_kJ_per_mol": 14.2, "changing_bonds_ang": ["Si–F 2.49", "N–Si 3.21"]}, {"between": ["the reactants' complex", "an adduct"], "is_a_saddle": true, "energy_kJ_per_mol": 25.8, "changing_bonds_ang": ["N–H 1.45", "Si–O 2.48", "F–H 1.04"]}]}, "starts_in_the_search": 8897, "series": ["Si(NH₂)₃ bound to N, in which what changes is the group that leaves", "Si(NH₂)₃–NHSiF₃ with each etchant"], "structures_ang": {"the separate cluster": ["N 0.958 1.540 -1.154", "Si -0.173 0.371 -0.635", "N -1.023 1.132 0.652", "N -0.908 -0.220 -2.062", "N 0.402 -1.086 0.161", "Si 0.631 -1.305 1.794", "F -0.702 -1.359 2.674", "F 1.518 -0.186 2.509", "F 1.370 -2.691 2.084", "H 1.450 2.126 -0.484", "H 1.519 1.382 -1.987", "H -1.227 2.128 0.588", "H -1.792 0.649 1.112", "H -1.236 0.429 -2.774", "H -1.487 -1.055 -2.037", "H 0.701 -1.854 -0.442"], "the reactants' complex": ["N 0.197 -2.189 2.124", "Si -0.078 -1.748 0.525", "N -0.649 -2.992 -0.455", "N 1.482 -1.278 -0.321", "N -1.024 -0.308 0.504", "Si -2.295 0.099 -0.494", "F -3.672 -0.643 -0.183", "F -2.626 1.651 -0.394", "F -2.026 -0.229 -2.031", "F 2.733 0.768 1.087", "O 0.803 -0.052 -2.814", "O -0.803 1.823 2.507", "O 1.205 2.556 0.817", "O 0.462 2.488 -1.744", "H 0.746 -3.006 2.380", "H 0.078 -1.541 2.899", "H -1.408 -3.607 -0.171", "H -0.423 -3.083 -1.443", "H 2.128 -2.070 -0.427", "H 1.996 -0.537 0.203", "H -0.862 0.376 1.264", "H 1.414 -0.114 -3.566", "H 1.305 -0.894 -1.276", "H -0.046 -0.389 -3.143", "H 2.046 1.586 0.967", "H -0.503 1.678 3.418", "H -1.593 2.383 2.585", "H 0.863 2.526 -0.122", "H 0.437 2.367 1.412", "H -0.437 2.784 -1.952", "H 0.550 1.597 -2.156"], "held point 1": ["N -1.287 0.776 -1.263", "Si -0.856 -0.802 -0.727", "N -2.335 -1.030 0.408", "N -0.940 -2.292 -1.526", "N 0.397 -0.788 0.469", "Si 1.401 -2.046 0.893", "F 2.326 -2.606 -0.278", "F 2.392 -1.595 2.055", "F 0.642 -3.340 1.434", "F 0.809 -0.477 -2.246", "O 2.293 2.060 0.593", "O -0.394 2.540 0.735", "O -2.069 1.027 2.382", "O 2.739 0.658 -1.543", "H -2.283 0.996 -1.305", "H -0.833 1.105 -2.113", "H -2.325 -0.304 1.161", "H -3.244 -0.969 -0.066", "H -1.767 -2.882 -1.469", "H -0.387 -2.480 -2.357", "H 0.565 0.094 0.956", "H -1.450 1.637 1.918", "H -2.315 -1.939 0.884", "H 2.782 2.897 0.586", "H 1.336 2.310 0.660", "H -0.673 3.453 0.567", "H -0.723 2.006 -0.040", "H 2.567 1.204 -0.700", "H -1.571 0.695 3.144", "H 3.440 0.020 -1.331", "H 1.759 0.071 -1.880"], "intermediate 1": ["N -0.501 -1.296 -0.725", "Si 0.820 -0.522 0.036", "N 1.628 -0.179 -1.715", "N 0.774 1.212 0.357", "N 2.249 -1.411 0.562", "Si 2.432 -2.100 2.067", "F 2.412 -1.103 3.316", "F 1.397 -3.252 2.459", "F 3.864 -2.812 2.151", "F 0.128 -0.847 1.625", "O -0.380 1.336 -3.223", "O -1.469 2.147 -0.758", "O -2.460 -0.428 2.190", "O -3.353 0.846 0.205", "H -1.249 -1.734 -0.199", "H -0.616 -1.403 -1.727", "H 2.518 0.328 -1.658", "H 1.824 -1.046 -2.225", "H 0.729 1.454 1.347", "H 1.506 1.781 -0.069", "H 3.033 -1.533 -0.079", "H -1.496 -0.578 2.058", "H 0.998 0.385 -2.317", "H -0.073 2.099 -3.734", "H -0.837 1.719 -2.442", "H -1.553 3.098 -0.581", "H -0.605 1.831 -0.291", "H -2.541 0.078 3.015", "H -2.987 0.317 1.031", "H -3.643 0.195 -0.458", "H -2.553 1.418 -0.218"], "saddle 1": ["N -0.511 -1.319 -0.728", "Si 0.810 -0.544 0.032", "N 1.612 -0.192 -1.720", "N 0.743 1.197 0.350", "N 2.253 -1.405 0.559", "Si 2.458 -2.071 2.073", "F 2.418 -1.056 3.307", "F 1.452 -3.241 2.485", "F 3.907 -2.746 2.161", "F 0.124 -0.869 1.619", "O -0.397 1.328 -3.220", "O -1.451 2.144 -0.710", "O -2.487 -0.470 2.182", "O -3.339 0.918 0.180", "H -1.250 -1.770 -0.200", "H -0.617 -1.442 -1.729", "H 2.499 0.319 -1.665", "H 1.811 -1.057 -2.232", "H 0.709 1.430 1.344", "H 1.483 1.763 -0.068", "H 3.036 -1.521 -0.084", "H -1.523 -0.614 2.058", "H 0.978 0.370 -2.320", "H -0.091 2.087 -3.739", "H -0.848 1.717 -2.442", "H -1.531 3.090 -0.507", "H -0.564 1.792 -0.249", "H -2.576 -0.007 3.029", "H -3.016 0.365 0.978", "H -3.650 0.289 -0.494", "H -2.440 1.512 -0.251"], "intermediate 2": ["N -0.816 0.522 0.898", "Si 0.921 0.929 0.125", "N 0.565 -0.362 -1.169", "N 1.703 0.353 1.541", "N 0.378 2.522 -0.317", "Si 1.275 3.631 -1.194", "F 2.625 4.135 -0.514", "F 1.700 3.173 -2.660", "F 0.399 4.948 -1.406", "F 2.412 1.243 -0.649", "O -1.013 -2.324 1.511", "O 1.614 -2.446 0.821", "O -2.222 -0.249 -1.644", "O -2.795 -2.672 -0.545", "H -1.584 0.661 0.229", "H -0.902 -0.460 1.227", "H 0.777 -1.308 -0.817", "H -0.434 -0.367 -1.481", "H 1.213 0.291 2.431", "H 1.856 -1.566 1.197", "H 2.275 -3.074 1.148", "H -2.187 -2.622 0.233", "H -1.197 -2.684 2.392", "H 1.149 -0.231 -2.002", "H -0.550 2.839 -0.032", "H -0.063 -2.529 1.324", "H -2.550 -0.171 -2.552", "H -3.683 -2.768 -0.168", "H -2.527 -1.135 -1.319", "H 2.680 0.601 1.684", "H -1.017 1.119 1.707"], "saddle 2": ["N -1.174 -0.609 0.385", "Si 0.404 -0.059 -0.114", "N 0.227 -1.052 -1.768", "N 0.789 0.486 1.685", "N 0.236 1.545 -0.807", "Si 1.430 2.546 -1.381", "F 2.261 1.966 -2.615", "F 0.830 3.936 -1.876", "F 2.558 2.908 -0.310", "F 2.045 -0.251 -0.315", "O 0.131 -3.937 -1.089", "O 1.086 -2.447 1.062", "O -2.842 1.669 0.365", "O -1.279 2.341 2.547", "H -2.357 0.802 0.314", "H -1.633 -1.339 -0.157", "H -0.650 -0.825 -2.250", "H 0.982 -0.834 -2.425", "H 0.067 1.139 2.054", "H 0.845 -0.313 2.325", "H 2.052 -2.522 1.043", "H 0.713 -4.595 -1.500", "H -0.734 -4.373 -1.021", "H 0.231 -2.078 -1.632", "H -0.712 1.926 -0.833", "H 0.778 -3.096 0.394", "H -3.769 1.439 0.528", "H -1.907 2.212 1.796", "H -0.980 3.260 2.469", "H 1.688 0.973 1.752", "H -1.317 -0.819 1.372"], "intermediate 3": ["N -1.072 0.677 0.380", "Si 0.690 0.382 0.480", "N 0.662 -0.793 -1.081", "N 0.863 1.317 2.199", "N 1.171 1.827 -0.476", "Si 2.719 2.311 -0.806", "F 3.646 2.589 0.468", "F 3.602 1.316 -1.697", "F 2.726 3.687 -1.623", "F 2.341 -0.042 0.663", "O -2.051 -2.587 -1.507", "O 0.366 -1.174 1.524", "O -2.359 0.063 -1.960", "O -1.633 -2.680 1.138", "H -3.261 0.410 -1.884", "H -1.644 0.151 1.041", "H -0.001 -1.572 -1.013", "H 0.402 -0.266 -1.919", "H 0.520 2.279 2.129", "H 0.330 0.865 2.947", "H 1.139 -1.741 1.675", "H -2.777 -3.128 -1.852", "H -2.272 -1.647 -1.746", "H 1.582 -1.203 -1.266", "H 0.426 2.391 -0.884", "H -0.460 -1.783 1.372", "H -1.894 0.336 -1.104", "H -2.423 -2.357 1.598", "H -1.858 -2.663 0.166", "H 1.834 1.375 2.521", "H -1.314 1.660 0.518"], "saddle 3": ["N -0.898 0.426 0.958", "Si 0.779 0.370 0.286", "N 0.161 -0.342 -1.450", "N 1.594 1.004 1.979", "N 0.700 2.075 -0.362", "Si 1.934 2.852 -1.137", "F 3.285 3.070 -0.301", "F 2.449 2.224 -2.520", "F 1.495 4.342 -1.546", "F 2.398 0.314 -0.360", "O -0.739 -3.170 0.726", "O 0.982 -1.293 0.852", "O -2.897 -0.159 -0.708", "O -2.513 -2.675 -0.838", "H -2.141 0.112 -0.056", "H -1.050 -0.254 1.705", "H 0.946 -0.489 -2.090", "H -0.321 -1.241 -1.363", "H 1.234 1.920 2.259", "H 1.415 0.359 2.753", "H 1.845 -1.669 0.627", "H -1.635 -2.910 -0.071", "H -1.119 -3.287 1.612", "H -0.484 0.299 -1.918", "H -0.171 2.592 -0.260", "H -0.057 -2.399 0.788", "H -3.728 0.056 -0.259", "H -2.224 -2.902 -1.738", "H -2.706 -1.660 -0.821", "H 2.611 1.099 1.903", "H -1.147 1.336 1.350"], "intermediate 4": ["N -0.561 -0.375 2.176", "Si -0.635 0.827 0.631", "N -0.484 2.093 -0.852", "N 1.281 1.168 0.980", "N -2.394 0.567 0.349", "Si -2.962 -0.653 -0.618", "F -4.570 -0.640 -0.609", "F -2.611 -2.159 -0.196", "F -2.616 -0.588 -2.182", "F -0.928 2.120 1.684", "O 1.344 -0.202 -2.623", "O -0.277 -0.457 -0.467", "O 1.350 -2.280 0.832", "O 3.087 -0.702 -0.566", "H 1.353 -3.219 0.597", "H -1.473 -0.815 2.327", "H 0.438 2.143 -1.297", "H -0.723 3.046 -0.559", "H 1.530 1.049 1.966", "H 1.547 2.134 0.762", "H 0.210 -1.223 -0.093", "H 2.627 -0.567 -1.430", "H 1.159 -0.914 -3.254", "H -1.142 1.847 -1.596", "H -3.072 1.178 0.800", "H 0.653 -0.290 -1.918", "H 0.119 -1.140 2.058", "H 4.035 -0.743 -0.761", "H 2.121 -1.878 0.365", "H 1.923 0.561 0.445", "H -0.329 0.110 3.049"], "saddle 4": ["N -1.356 1.809 -0.191", "Si -1.468 -0.114 -0.021", "N -0.633 -0.098 1.624", "N -1.432 -2.063 0.033", "N 0.402 -0.191 -0.849", "Si 0.524 -0.567 -2.523", "F -0.014 0.601 -3.440", "F 2.050 -0.757 -2.921", "F -0.183 -1.933 -2.888", "F -1.995 -0.208 -1.638", "O 1.555 2.248 -0.052", "O -3.035 -0.062 0.632", "O 1.565 -1.265 1.344", "O 3.074 0.868 1.712", "H -1.699 2.124 -1.105", "H -1.959 2.253 0.509", "H 0.450 -0.725 1.596", "H -1.233 -0.518 2.339", "H -1.975 -2.389 0.840", "H -1.887 -2.470 -0.791", "H -3.753 -0.089 -0.015", "H 2.189 1.826 0.589", "H 2.100 2.715 -0.704", "H -0.408 0.836 1.975", "H 0.870 0.735 -0.671", "H 0.978 -0.832 -0.237", "H 2.594 -0.010 1.620", "H 3.981 0.701 1.416", "H 1.623 -2.129 1.775", "H -0.512 -2.510 0.115", "H -0.412 2.211 -0.074"], "intermediate 5": ["N -1.579 1.813 -0.425", "Si -1.255 -0.059 0.059", "N -0.483 0.350 1.618", "N -0.886 -1.972 0.273", "N 0.581 0.123 -0.824", "Si 0.636 -0.213 -2.516", "F -0.199 0.810 -3.385", "F 2.136 -0.042 -3.020", "F 0.266 -1.710 -2.863", "F -1.751 -0.453 -1.549", "O 1.226 2.874 -0.418", "O -2.818 -0.245 0.711", "O 1.137 -1.537 2.775", "O 2.525 -1.487 0.439", "H -2.053 1.912 -1.328", "H -2.201 2.226 0.275", "H 0.512 -0.834 2.404", "H -1.174 0.599 2.328", "H -1.232 -2.272 1.188", "H -1.383 -2.532 -0.425", "H -3.492 -0.543 0.084", "H 1.723 3.308 -1.129", "H 1.699 3.101 0.398", "H 0.185 1.122 1.584", "H 0.934 1.093 -0.656", "H 1.289 -0.483 -0.332", "H 2.121 -1.594 1.339", "H 2.603 -2.384 0.082", "H 1.577 -1.120 3.531", "H 0.097 -2.261 0.238", "H -0.740 2.409 -0.456"], "saddle 5": ["N -1.214 1.953 -0.268", "Si -1.507 0.100 0.166", "N -0.547 0.279 1.641", "N -1.376 -1.817 0.308", "N 0.698 -0.155 -0.980", "Si 0.601 -0.278 -2.662", "F -0.089 0.997 -3.307", "F 2.016 -0.367 -3.395", "F -0.165 -1.591 -3.116", "F -1.934 -0.131 -1.450", "O 1.672 2.451 -0.067", "O -3.072 0.253 0.761", "O 2.146 -0.333 2.003", "O 1.465 -2.570 0.609", "H -1.546 2.192 -1.208", "H -1.742 2.546 0.381", "H 1.193 -0.058 1.856", "H -0.834 -0.370 2.377", "H -1.869 -2.141 1.147", "H -1.820 -2.289 -0.486", "H -3.783 0.168 0.110", "H 2.158 3.081 -0.621", "H 2.125 2.461 0.790", "H -0.590 1.211 2.055", "H 1.230 0.667 -0.651", "H 1.097 -0.991 -0.528", "H 1.883 -1.894 1.197", "H 2.193 -3.063 0.200", "H 2.249 -0.381 2.965", "H -0.412 -2.185 0.378", "H -0.227 2.256 -0.205"], "the products' complex": ["N -0.286 1.960 1.513", "Si -0.449 1.492 -0.366", "N 1.434 0.927 -0.325", "N -0.495 1.091 -2.284", "N -0.027 -3.412 -0.313", "Si -0.163 -2.736 -1.815", "F 0.919 -1.602 -2.123", "F 0.052 -3.866 -2.922", "F -1.554 -2.060 -2.217", "F 0.165 3.030 -0.764", "O 0.158 -1.558 2.064", "O -2.086 1.994 -0.408", "O -0.848 -0.144 0.020", "O 1.873 0.439 2.866", "H -0.197 2.972 1.637", "H 0.499 1.524 2.030", "H 1.894 0.990 -1.238", "H 1.548 -0.040 -0.005", "H 0.232 0.463 -2.639", "H -0.442 1.948 -2.843", "H -2.215 2.926 -0.625", "H -0.539 -1.733 2.715", "H -0.270 -0.995 1.365", "H 1.998 1.511 0.299", "H 0.030 -2.881 0.561", "H -0.108 -4.418 -0.175", "H 1.312 -0.354 2.687", "H 1.891 0.523 3.831", "H -1.799 -0.319 -0.014", "H -1.389 0.648 -2.515", "H -1.140 1.681 2.004"], "saddle 6": ["N -1.562 1.620 -0.399", "Si -1.355 -0.249 0.049", "N -0.539 0.270 1.700", "N -0.899 -2.090 0.446", "N 0.393 -0.146 -0.889", "Si 0.411 -0.506 -2.575", "F -0.452 0.514 -3.418", "F 1.900 -0.353 -3.105", "F -0.006 -1.992 -2.912", "F -1.992 -0.707 -1.454", "O 1.294 2.256 -0.208", "O -2.839 -0.333 0.860", "O 2.209 0.937 1.596", "O 2.094 -1.588 0.842", "H -1.958 1.743 -1.337", "H -2.218 2.077 0.242", "H 0.489 0.496 1.708", "H -0.673 -0.452 2.416", "H -1.460 -2.437 1.231", "H -1.108 -2.712 -0.343", "H -3.597 -0.582 0.313", "H 1.961 2.625 -0.804", "H 1.834 1.711 0.696", "H -1.008 1.098 2.084", "H 0.812 0.851 -0.734", "H 1.096 -0.750 -0.393", "H 2.319 -0.691 1.227", "H 2.915 -1.939 0.467", "H 2.527 1.415 2.374", "H 0.090 -2.248 0.692", "H -0.678 2.162 -0.371"], "intermediate 6": ["N -1.587 1.617 -0.421", "Si -1.352 -0.243 0.063", "N -0.528 0.307 1.682", "N -0.867 -2.071 0.470", "N 0.405 -0.130 -0.903", "Si 0.404 -0.537 -2.584", "F -0.488 0.434 -3.451", "F 1.881 -0.373 -3.138", "F 0.014 -2.044 -2.847", "F -1.974 -0.728 -1.439", "O 1.335 2.386 -0.167", "O -2.837 -0.335 0.867", "O 2.152 0.795 1.666", "O 2.082 -1.599 0.767", "H -1.962 1.720 -1.370", "H -2.272 2.061 0.199", "H 0.530 0.500 1.694", "H -0.691 -0.387 2.419", "H -1.391 -2.405 1.286", "H -1.110 -2.708 -0.297", "H -3.590 -0.604 0.321", "H 2.047 2.752 -0.712", "H 1.781 1.882 0.606", "H -0.968 1.162 2.038", "H 0.810 0.840 -0.778", "H 1.114 -0.733 -0.401", "H 2.266 -0.694 1.214", "H 2.917 -1.899 0.381", "H 2.476 1.063 2.537", "H 0.134 -2.220 0.676", "H -0.729 2.190 -0.377"], "saddle 7": ["N -1.578 1.625 -0.409", "Si -1.338 -0.231 0.102", "N -0.497 0.305 1.662", "N -0.864 -2.074 0.479", "N 0.425 -0.131 -0.917", "Si 0.374 -0.546 -2.593", "F -0.521 0.433 -3.449", "F 1.840 -0.399 -3.189", "F -0.027 -2.053 -2.845", "F -1.951 -0.715 -1.420", "O 1.357 2.436 -0.217", "O -2.853 -0.339 0.860", "O 1.978 0.787 1.740", "O 2.128 -1.648 0.750", "H -1.974 1.719 -1.351", "H -2.248 2.077 0.221", "H 0.724 0.543 1.712", "H -0.653 -0.388 2.401", "H -1.374 -2.405 1.304", "H -1.130 -2.703 -0.285", "H -3.581 -0.614 0.285", "H 2.102 2.775 -0.735", "H 1.751 1.964 0.577", "H -0.937 1.155 2.027", "H 0.829 0.833 -0.805", "H 1.133 -0.734 -0.428", "H 2.273 -0.778 1.229", "H 2.983 -1.905 0.376", "H 2.211 1.048 2.642", "H 0.138 -2.235 0.665", "H -0.720 2.197 -0.388"]}, "run_times": ["search by a learned potential (OrbMol-v2) plus a model of solvation (31 atoms): 920 s on 32 vCPUs (AMD EPYC).", "convergence of saddles, with the descents to their ends, by B3LYP-D4 in C-PCM water, in PySCF, 18 runs (31 atoms): 258 to 1,586 s each on 16 vCPUs (AMD EPYC, Intel Xeon).", "relaxation of the lowest candidates by B3LYP-D4 in C-PCM water, in PySCF, 12 runs (31 atoms): 73 to 839 s each on 16 vCPUs (AMD EPYC).", "vibrations by B3LYP-D4 in C-PCM water, in PySCF, 25 runs (31 atoms): 596 to 1,109 s each on 32 vCPUs (AMD EPYC, Intel Xeon).", "def2-TZVPD single points in PySCF, in four functionals in SMD water, and in ωB97M-V also in C-PCM and a vacuum, 29 runs (31 atoms): 558 to 1,390 s each on 8 vCPUs (AMD EPYC, Intel Xeon).", "search by a learned potential (OrbMol-v2) plus a model of solvation, 6 runs (11 to 31 atoms): 122 to 902 s each on 16 vCPUs (AMD EPYC, Intel Xeon).", "relaxed scan of a bond by B3LYP-D4 in C-PCM water, in PySCF, 2 runs (31 atoms): 637 to 703 s each on 16 vCPUs (Intel Xeon).", "relaxation of the lowest candidates by B3LYP-D4 in C-PCM water, in PySCF (16 atoms): 146 s on 8 vCPUs (Intel Xeon).", "vibrations by B3LYP-D4 in C-PCM water, in PySCF (16 atoms): 237 s on 16 vCPUs (AMD EPYC).", "relaxation of the lowest candidates by B3LYP-D4 in C-PCM water, in PySCF, 8 runs (2 to 15 atoms): 12 to 165 s each on 4 vCPUs (AMD EPYC, Intel Xeon).", "vibrations by B3LYP-D4 in C-PCM water, in PySCF, 4 runs (2 to 15 atoms): 7 to 311 s each on 4 vCPUs (AMD EPYC).", "search by a learned potential (OrbMol-v2) plus a model of solvation, 2 runs (2 to 7 atoms): 11 to 131 s each on 4 vCPUs (AMD EPYC).", "def2-TZVPD single points in PySCF, in four functionals in SMD water, and in ωB97M-V also in C-PCM and a vacuum, 5 runs (2 to 16 atoms): 11 to 313 s each on 4 vCPUs (AMD EPYC, Intel Xeon)."]}